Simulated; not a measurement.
{"formula": "ZnGeTeO6", "space_group": "P312", "property": "lattice thermal conductivity", "of": {"temperature_K": 300}, "method": {"name": "the phonons' Boltzmann equation with three-phonon, four-phonon and isotope scattering, and wave-like tunnelling between branches, on forces from r²SCAN", "program": "The DFT code, phono3py 4.13 and FourPhonon 1.3, with our own scripts for the force constants", "known_error": "In our test of r²SCAN near 300 K on 44 crystals that are bonded in three dimensions, it lay typically 13% above single crystals' measured values and 50% above polycrystals', and one in ten was off by a factor of 2."}, "notes": ["The crystal is taken as perfectly ordered, and any mixing of its elements on one kind of site, as in a solid solution, would usually lower the conductivity, and greatly if their masses differ widely.", "The conductivity is a mean over directions, for the perfect lattice as it is at 0 K, whether or not that survives to this temperature.", "The force constants were fitted to the forces in 158 randomly displaced supercells, with Born charges found by perturbation theory with r²SCAN.", "The strongest bonds set the cubic forces' share, which says little of a loosely held atom.", "The carriers' medians are weighted by the heat that each mode carries, and that of the free path needn't be the product of the other two. These medians follow whichever modes still carry the heat, so more scattering can raise them.", "Branches are counted from the lowest at each wavevector.", "The phonons' mesh has 1,331 wavevectors, and a listed mode's share of the heat is that of all its equivalent wavevectors together. The modes nearest Γ also stand for the longer waves that the mesh misses, so their shares, and those of the lowest frequencies, depend on the mesh.", "Tunnelling between branches is in the conductivity, and is left out of the shares of the heat and of the medians.", "Wavevectors q are in the reciprocal axes of the conventional cell.", "The values leave out spin–orbit coupling.", "The remaining notes are on the crystal's structure and ground state.", "The gap in r²SCAN is typically 20 to 30% too narrow, by our tests."], "values": {"conductivity_W_per_m_K": 7.8, "conductivity_by_axis_W_per_m_K": {"a": 8.9, "b": 8.9, "c": 5.6}, "isotopically_pure_conductivity_W_per_m_K": 7.9, "conductivity_in_100_nm_grains_W_per_m_K": 5.5, "conductivity_by_axis_within_one_100_nm_grain_W_per_m_K": {"a": 6.3, "b": 6.3, "c": 4.0}, "frequency_below_which_heat_is_carried_in_100_nm_grains_cm-1": {"50%": 98, "90%": 347}, "percent_of_heat_by_the_lowest_three_branches_in_100_nm_grains": 66, "lattice_thermal_diffusivity_mm2_per_s": 2.8, "isochoric_heat_capacity_MJ_per_m3_K": 2.75, "heat_carriers": {"median_free_path_nm": 27, "median_speed_km_per_s": 3.4, "median_lifetime_ps": 7.7, "percent_of_heat_capacity_that_carries_half_the_heat": 1.3}, "frequency_below_which_heat_is_carried_cm-1": {"50%": 84, "90%": 316}, "percent_of_heat_by_frequency_cm-1": {"0 to 50": 15, "50 to 100": 48, "100 to 150": 14, "150 to 200": 7, "200 to 250": 3, "250 to 300": 3, "300 to 350": 4, "350 to 400": 3, "over 400": 4}, "percent_of_heat_by_branch": {"1": 15, "2": 34, "3": 26, "4": 1, "5": 1, "6": 1, "7 to 27": 23}, "modes_that_carry_the_most_heat": [{"branch": 3, "at": "q = (1/11, 0, 0)", "equivalent_wavevectors": 6, "frequency_cm-1": 51, "speed_km_per_s": 7.2, "lifetime_ps": 27, "percent_of_heat": 6.3}, {"branch": 3, "at": "q = (1/11, 0, 1/11)", "equivalent_wavevectors": 12, "frequency_cm-1": 59, "speed_km_per_s": 6.4, "lifetime_ps": 14, "percent_of_heat": 4.4}, {"branch": 2, "at": "q = (1/11, 0, 0)", "equivalent_wavevectors": 6, "frequency_cm-1": 27, "speed_km_per_s": 3.8, "lifetime_ps": 64, "percent_of_heat": 4.2}, {"branch": 2, "at": "q = (1/11, 0, 1/11)", "equivalent_wavevectors": 12, "frequency_cm-1": 34, "speed_km_per_s": 3.5, "lifetime_ps": 35, "percent_of_heat": 3.5}, {"branch": 3, "at": "q = (0, 0, 1/11)", "equivalent_wavevectors": 2, "frequency_cm-1": 37, "speed_km_per_s": 5.4, "lifetime_ps": 49, "percent_of_heat": 2.3}, {"branch": 2, "at": "q = (1/11, 0, 2/11)", "equivalent_wavevectors": 12, "frequency_cm-1": 52, "speed_km_per_s": 3.5, "lifetime_ps": 28, "percent_of_heat": 2.1}, {"branch": 2, "at": "q = (1/11, 1/11, 1/11)", "equivalent_wavevectors": 6, "frequency_cm-1": 52, "speed_km_per_s": 3.5, "lifetime_ps": 50, "percent_of_heat": 2.0}, {"branch": 3, "at": "q = (1/11, 1/11, 0)", "equivalent_wavevectors": 6, "frequency_cm-1": 88, "speed_km_per_s": 6.9, "lifetime_ps": 11, "percent_of_heat": 1.7}], "heat_capacity_weighted_anharmonic_linewidth_percent_of_frequency": 1.6, "cubic_forces_at_classical_thermal_displacements_percent_of_harmonic": 12, "four_phonon_percent_of_heat_carrying_phonons_scattering": 13, "tunnelling_percent_of_conductivity": 3}, "structure": {"cell": {"a": 4.981, "c": 4.516}, "sites": [["Zn", "1a", 0, 0, 0], ["Ge", "1d", "1/3", "2/3", 0.5], ["Te", "1f", "2/3", "1/3", 0.5], ["O", "6l", 0.0047, 0.3598, 0.7306]], "relaxed_in": "r²SCAN", "starting_structure": "a calculated one, made by putting other elements into a structure from the Materials Project or the Crystallography Open Database and relaxing it with the learned potential PET-OMat"}, "ground_state": {"method": "r²SCAN", "program": "dft", "energy_above_hull_meV_per_atom": 9, "magnetic_order": "none"}, "notes_on_the_results": {"notes": ["The conductivity would be 18% higher without four-phonon scattering, and 1% higher in the relaxation-time approximation.", "Our own correction for the longest sound waves, which phono3py's mesh samples poorly, gives 10% of the conductivity.", "The grains' walls are taken to scatter every phonon. The conductivity in grains includes 0.25 W/(m K) of tunnelling, which was calculated again with the walls' scattering added to the modes' widths. The values by axis within one grain include tunnelling.", "Tunnelling isn't calculated again for the mean values without four-phonon scattering and with one isotope of each element, but is held at 0.25 W/(m K).", "By the fitted force constants, the lowest optical mode at Γ is 138 cm⁻¹, moving the atoms mostly along c, with 79% of its kinetic energy on Zn and 14% on O; and the lowest mode of the waves that double the cell, at A, is 70 cm⁻¹, moving the atoms mostly perpendicular to c, with 44% of its kinetic energy on Te, 30% on O and 25% on Ge. A mode can be low because its atoms are heavy, so these shares needn't show which atom is held most loosely.", "A separate calculation of its harmonic spectrum, by frozen waves, found no imaginary mode at its own wavevectors."]}, "run_times": {"this_property": ["Drawing of randomly displaced supercells: 2 s on 4 vCPUs (AMD EPYC).", "r²SCAN single point, 162 runs: from 6 s (27 atoms, 9 k-points) to 21 s (45 atoms, 12 k-points) on 4 vCPUs (AMD EPYC), summing to 33 min.", "r²SCAN DFPT permittivity and Born charges with their ground state (9 atoms, 150 k-points, further k-points of its own for the field's response): 15 s on 4 vCPUs (AMD EPYC 9R45).", "phono3py and FourPhonon, phonon Boltzmann transport with three-phonon scattering and randomly sampled four-phonon processes, after a fit of force constants to given forces (9 atoms, 1,331 three-phonon q-points): 5.5 min on 16 vCPUs (AMD EPYC).", "Together these used 3.7 vCPU-hours."]}}